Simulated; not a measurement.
{"formula": "MgMoO4", "space_group": "C2/m", "property": "thermal expansion", "method": {"name": "the quasi-harmonic approximation to first order (Grüneisen's relation), by finite displacements in r²SCAN", "program": "The DFT code for the forces and stresses, with our own scripts for the phonons and their sums", "known_error": "In our test of r²SCAN on 31 insulators without moments, mostly simple and all bonded in three dimensions, which left out unsettled results, the mean coefficient near 300 K was typically 9% from the measured one, and nine in ten were within 20%."}, "notes": ["Wavevectors q are in the reciprocal axes of the conventional cell.", "The remaining notes are on the crystal's structure and ground state.", "In a wide-gap oxide of Ti, V, Nb, Ta, Mo or W, the gap in r²SCAN is typically 0 to 15% below the measured edge of absorption, by our tests."], "caution": "Some of these results are doubtful; see the notes after them.", "values": {"mean_linear_expansion_at_300_K_1e-6_per_K": null}, "structure": {"cell": {"a": 10.289, "b": 9.276, "c": 7.042, "beta": 107.12}, "sites": [["Mg", "4g", 0, 0.1793, 0], ["Mg", "4i", 0.201, 0, 0.3579], ["Mo", "4h", 0, 0.2496, 0.5], ["Mo", "4i", 0.2697, 0, 0.905], ["O", "4i", 0.1407, 0, 0.0392], ["O", "4i", 0.1995, 0, 0.6453], ["O", "8j", 0.0417, 0.1527, 0.3037], ["O", "8j", 0.1343, 0.3441, 0.0282], ["O", "8j", 0.1419, 0.3555, 0.6084]], "relaxed_in": "r²SCAN", "starting_structure": "a measured one from the Crystallography Open Database"}, "ground_state": {"method": "r²SCAN", "program": "dft", "energy_above_hull_meV_per_atom": 0, "magnetic_order": "none"}, "notes_on_the_results": {"notes": ["The expansion isn't settled, since its modes vary too much over the zone: a set of wavevectors and a finer one give mean linear coefficients of 3.8 and 4.2 × 10⁻⁶/K, and differ by up to 4.1 in one direction. Also, its modes vary so much over the zone that these wavevectors don't stand for them, to judge by the learned potentials PET-OMAD and PET-MAD, on structures that the potentials relaxed and DFT didn't. The numbers that follow may be far off, and aren't counted as results. The phonons are frozen waves at 2 special wavevectors, in supercells of up to 48 atoms, with the crystal pulled and pushed by up to 0.8%. As a check, a set that samples the zone more coarsely (one special wavevector, in a supercell of 48 atoms) gives a mean coefficient of 3.8 × 10⁻⁶/K and a mean Grüneisen parameter of 0.45. In one direction the two sets' coefficients differ by up to 4.1 × 10⁻⁶/K. Both sets were chosen from the lattice alone, since none of the learned potentials could guide the choice.", "At 300 K the mean linear coefficient is 4.2 × 10⁻⁶/K: 0.8 along a, 9.1 along b and 1.1 along c. The mean coefficient is 2.7 at 200 K, 5.0 at 400 K, 5.5 at 500 K, 6.0 at 700 K, 6.3 at 1000 K and 6.4 at 1300 K, and averages 5.7 from 300 to 1000 K. The modes and the stiffness are kept as at 0 K, so above 300 K a real crystal's coefficient usually rises further than these do. At 100 K these wavevectors give −0.2, which may be far off, since they stand poorly for the lowest modes.", "At 300 K the coefficient is the mean Grüneisen parameter, 0.50, times the heat capacity, 2.26 J/(K cm³), over three times the bulk modulus, 88.8 GPa by Reuss's bound, all at the volume that zero-point motion gives at 0 K. The first two multiply to the thermal pressure coefficient, by which the pressure rises at fixed volume: 1.13 MPa/K. The full quasi-harmonic approximation, which lets the crystal soften as it swells and here, as a simplification, takes each frequency as a straight line in the strain, gives 4.3 × 10⁻⁶/K, and in insulators tends to overshoot.", "The lowest third of the modes, at 144 cm⁻¹ on average and with 59% of their kinetic energy on O, have a Grüneisen parameter of −0.24, and add −0.9 × 10⁻⁶/K to the mean coefficient. For the middle third (320 cm⁻¹, 58% on O) those are 1.06 and 3.4, and for the highest (728 cm⁻¹, 83% on O) 1.05 and 1.7. In the coarser set of wavevectors the parameters differ from these by up to 0.17, and the frequencies by up to 1%.", "Modes with a negative Grüneisen parameter, which stiffen as the crystal swells, take 2.4 × 10⁻⁶/K from the mean coefficient, which is 36% of what the rest adds. In the coarser set that share is 42%. They lie at 77 cm⁻¹ on average, with 71% of their kinetic energy on O.", "In so low a symmetry the expansion's principal directions needn't be the cell's axes. The three principal coefficients are −1.1, 4.8 and 9.1 × 10⁻⁶/K at 300 K. The lowest lies at 35° to a, 90° to b and 38° to c, and the highest at 90° to a, 0° to b and 90° to c. At that rate β changes by −0.32° for each 1000 K.", "Zero-point motion changes the static crystal's volume by +0.74%, and warming to 300 K by a further +0.13%, which makes 13.50 Å³ per atom. That takes the bulk modulus from the static crystal's 91.7 GPa to 88.3. The heat capacity at 300 K is 18.3 J/(K·mol of atoms) at constant volume, and 18.4 at constant pressure.", "The calculated modes' frequencies follow, in cm⁻¹ at the volume of 0 K, with each one's Grüneisen parameter under an even pressure in brackets. At q = (1/2, 1/2, 0), which stands for 50.0% of the zone: 53 (−1.72), 61 (−0.26), 66 (−1.59), 75 (−3.25), 83 (−3.17), 83 (0.68), 92 (−0.63), 112 (−0.36), 112 (−0.54), 117 (0.69), 122 (0.09), 132 (0.52), 144 (1.10), 144 (0.35), 155 (0.48), 172 (0.06), 178 (0.84), 181 (−0.18), 193 (0.94), 202 (0.26), 207 (−0.03), 224 (0.76), 242 (0.74), 246 (0.65), 249 (0.84), 271 (0.68), 285 (0.11), 288 (−0.10), 289 (0.48), 293 (1.37), 296 (1.05), 302 (0.47), 305 (1.69), 312 (0.60), 317 (2.58), 319 (1.54), 324 (1.99), 325 (0.84), 333 (0.64), 334 (1.51), 345 (1.67), 346 (0.39), 347 (1.79), 350 (2.13), 353 (1.13), 362 (2.04), 370 (0.81), 376 (0.64), 378 (0.59), 380 (1.34), 382 (1.12), 394 (1.04), 407 (1.89), 416 (1.23), 427 (1.67), 454 (1.75), 737 (0.78), 755 (0.80), 780 (0.70), 823 (0.67), 841 (0.66), 852 (0.66), 879 (0.53), 888 (0.41), 904 (0.42), 915 (0.54), 942 (0.50), 959 (0.55), 974 (0.50), 975 (0.50), 992 (0.55), 1019 (0.54). At q = (1/2, 1/2, 1/2), which stands for 50.0% of the zone: 68 (−6.71), 71 (−7.40), 77 (−1.83), 80 (−1.06), 87 (−0.94), 92 (0.28), 96 (−0.03), 103 (−0.25), 106 (−0.05), 113 (0.01), 124 (0.18), 134 (0.56), 137 (1.45), 146 (0.55), 159 (1.31), 173 (1.15), 178 (1.33), 197 (0.34), 209 (0.85), 213 (0.88), 214 (0.51), 247 (0.91), 252 (0.82), 254 (1.05), 260 (1.40), 266 (0.94), 270 (0.81), 284 (0.94), 291 (−0.09), 292 (1.01), 294 (1.88), 302 (−0.24), 303 (1.09), 305 (0.97), 309 (0.64), 311 (0.93), 316 (1.96), 325 (1.32), 325 (1.24), 326 (2.44), 333 (0.97), 337 (0.20), 356 (0.45), 357 (1.23), 362 (1.19), 367 (1.58), 377 (0.70), 382 (1.21), 383 (1.35), 387 (0.89), 391 (0.93), 400 (1.04), 414 (1.78), 419 (1.70), 429 (1.59), 434 (1.64), 736 (0.81), 738 (0.83), 798 (0.72), 820 (0.66), 831 (0.69), 857 (0.67), 878 (0.49), 890 (0.43), 902 (0.61), 905 (0.45), 953 (0.50), 967 (0.57), 973 (0.53), 980 (0.47), 993 (0.55), 1003 (0.52).", "In DFT the crystal has no imaginary mode at the wavevectors that were calculated for these numbers, at the volume that it has at rest. It is stable throughout the zone in the learned potentials PET-OMAD, PET-MAD and PET-OMat, on structures that the potentials relaxed and DFT didn't. Left out are defects, melting and other changes of phase, and any anharmonicity beyond the modes' shift with strain.", "In its harmonic spectrum, by frozen waves, a mode at Γ or on the zone's boundary is too soft, beside the calculation's noise, to be sure of its frequency or that it's real."]}, "run_times": {"this_property": ["The learned potential PET-OMAD, relaxation, and quasi-harmonic phonons in supercells (24-atom unit cell): 3.5 min on 16 vCPUs (AMD EPYC).", "The learned potential PET-MAD, relaxation, and quasi-harmonic phonons in supercells (24-atom unit cell): 3.5 min on 16 vCPUs (Intel Xeon).", "The learned potential PET-OMat, relaxation, and quasi-harmonic phonons in supercells (24-atom unit cell): 2.8 min on 16 vCPUs (Intel Xeon).", "r²SCAN single point, 814 runs: from 6 s (24 atoms, 75 k-points) to 52 s (48 atoms, 18 k-points) on 16 vCPUs, summing to 6.0 h.", "Together these used 99 vCPU-hours."]}}